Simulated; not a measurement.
{"formula": "C18H9Cl2F3N4O", "space_group": "P2_1", "property": "orbital make-up of the electronic states", "method": {"name": "r²SCAN+rVV10, with Löwdin's projections of the states", "program": "our DFT code", "known_error": "In our tests on 61 crystals, our DFT code and VASP agreed within 0.05 eV on a centre and 1 point on a share nine times in ten, but another choice of orbitals often changes a share by 10 to 60% of itself, and typically moves a centre by 0.1 eV, or by 0.3 for an early metal's d and 0.7 for a metal's p."}, "notes": ["Our DFT code projects the states on free atoms' orbitals, made orthogonal by Löwdin's method, and our own script averages over energy, so counts and shares are approximate.", "A shell's centre is the mean energy of the middle 80% of its filled states, over all its element's atoms, and its marks are the means around their 10% and 90% points. Its count includes its share of the bonds, so a formally empty shell has one too.", "What a shell has below the lowest energy that is counted, as in the 2s bands of N, O and F, is left out, so its count can be short.", "Energies are from the valence-band top, and states are counted down to −12 eV. A shell may have gaps between its marks, so its centre is a mean and needn't be a level. Weight in a distant band can pull a mark far out, and the centre too.", "The shares of the highest filled and the lowest empty state are means over any states that are degenerate with them. Those within 0.3 eV can differ, since a flatter band nearby can outweigh that state.", "The rest of the states lies in shells that aren't named, such as most elements' outer s, or in no orbital, as between the atoms.", "The remaining notes are on the crystal's structure and ground state.", "In a crystal of molecules, the gap in r²SCAN+rVV10 was typically 35 to 45% narrower than by G₀W₀ in our tests."], "caution": "The crystal's structure or ground state is in some doubt; see the notes after the results.", "values": {"filled_shells": {"C 2p": {"electrons_per_atom": 2.6, "centre_eV": -5.23, "lower_mark_eV": -9.9, "upper_mark_eV": -1.1}, "H 1s": {"electrons_per_atom": 0.7, "centre_eV": -6.14, "lower_mark_eV": -9.9, "upper_mark_eV": -3.1}, "O 2p": {"electrons_per_atom": 4.6, "centre_eV": -4.81, "lower_mark_eV": -9.3, "upper_mark_eV": -1.0}, "N 2p": {"electrons_per_atom": 3.3, "centre_eV": -4.28, "lower_mark_eV": -9.0, "upper_mark_eV": -1.2}, "Cl 3p": {"electrons_per_atom": 5.0, "centre_eV": -3.4, "lower_mark_eV": -6.8, "upper_mark_eV": -1.4}, "F 2p": {"electrons_per_atom": 5.2, "centre_eV": -6.3, "lower_mark_eV": -9.8, "upper_mark_eV": -4.4}}, "shares_within_0.3_eV_of_the_valence_band_top_percent": {"C 2p": 64, "N 2p": 19, "O 2p": 16, "the rest": 1}, "shares_within_0.3_eV_of_the_conduction_band_bottom_percent": {"C 2p": 71, "N 2p": 22, "O 2p": 3, "the rest": 3}, "shares_of_the_highest_filled_state_percent": {"C 2p": 64, "N 2p": 19, "O 2p": 15, "the rest": 1}, "shares_of_the_lowest_empty_state_percent": {"C 2p": 74, "N 2p": 20, "O 2p": 2, "the rest": 3}}, "structure": {"cell": {"a": 7.38, "b": 9.113, "c": 12.591, "beta": 97.45}, "sites": [["C", "2a", 0.0036, 0.0082, 0.062], ["C", "2a", 0.0451, 0.353, 0.2927], ["C", "2a", 0.0271, 0.7293, 0.6648], ["C", "2a", 0.0553, 0.9339, 0.7893], ["C", "2a", 0.1378, 0.1176, 0.0802], ["C", "2a", 0.1667, 0.5167, 0.0036], ["C", "2a", 0.2036, 0.6837, 0.7038], ["C", "2a", 0.212, 0.7614, 0.3292], ["C", "2a", 0.2278, 0.8867, 0.8308], ["C", "2a", 0.2741, 0.0536, 0.1512], ["C", "2a", 0.3002, 0.8095, 0.2431], ["C", "2a", 0.3052, 0.7614, 0.7894], ["C", "2a", 0.2932, 0.6586, 0.4012], ["C", "2a", 0.4443, 0, 0.5301], ["C", "2a", 0.4434, 0.1516, 0.695], ["C", "2a", 0.4723, 0.7521, 0.2318], ["C", "2a", 0.4654, 0.6055, 0.3884], ["C", "2a", 0.4831, 0.7141, 0.8349], ["H", "2a", -0.002, 0.0324, 0.8197], ["H", "2a", 0.0501, 0.1676, 0.3993], ["H", "2a", 0.1322, 0.2271, 0.048], ["H", "2a", 0.1823, 0.3875, 0.324], ["H", "2a", 0.2253, 0.6235, 0.4681], ["H", "2a", 0.3084, 0.9467, 0.895], ["H", "2a", 0.31, 0.1091, 0.705], ["H", "2a", 0.3993, 0.5512, 0.6986], ["H", "2a", 0.4506, 0.2769, 0.0972], ["O", "2a", 0.2747, 0.5681, 0.6586], ["N", "2a", 0.0501, 0.8835, 0.1156], ["N", "2a", 0.2144, 0.9137, 0.1699], ["N", "2a", 0.3057, 0.522, 0.0578], ["N", "2a", 0.4395, 0.0996, 0.2011], ["Cl", "2a", 0.0051, 0.8347, 0.3498], ["Cl", "2a", 0.4171, 0.3025, 0.8742], ["F", "2a", 0.3023, 0.9305, 0.564], ["F", "2a", 0.3791, 0.0687, 0.4377], ["F", "2a", 0.4378, 0.3969, 0.4953]], "relaxed_in": "r²SCAN+rVV10", "starting_structure": "a measured one from the Crystallography Open Database"}, "ground_state": {"method": "r²SCAN+rVV10", "program": "our DFT code", "energy_above_hull_meV_per_atom": 335, "magnetic_order": "none"}, "notes_on_the_results": {"notes": ["The remaining notes are on the crystal's structure and ground state.", "The crystal's relaxation moved far from the starting structure.", "Its volume ends 7% smaller than in the measured structure from which it began. The calculation leaves out thermal and zero-point expansion."]}, "run_times": {"this_property": ["Our DFT code, r²SCAN+rVV10 single point with density of states (74 atoms, 36 k-points, 240-point k-mesh for the density of states): 9.9 min on 16 vCPUs (Intel Xeon)."]}}